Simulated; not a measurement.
{"formula": "TbRh3B", "space_group": "Pm-3m", "property": "optical response and colour of a metal", "method": {"name": "r²SCAN", "program": "our DFT code", "known_error": "In our tests on 21 metals, its reflectance near 633 nm missed the measured one by 4 percentage points in the median, but by 19 to 28 in copper, TiN and AuAl₂, and in an earlier test by 38 in VN."}, "notes": ["The spectrum is that of independent particles, without local fields or spin–orbit coupling. The free electrons' damping isn't calculated, but taken as 0.1 eV. The transitions between bands are smeared by 0.1 eV, and their lifetimes, which would smooth peaks and dips, are left out.", "A reflectance is a flat surface's at normal incidence, and the colour is that of its mirror reflection in daylight. They and ε are means over polarisations. The film is free-standing and has that mean ε, and the sunlight is AM1.5G. The sphere is far smaller than the wavelength, and a value for a range is a mean over photon energy.", "These are the figures of the magnetic order that is given, and can change much with that order. The plasma energy and colour can be far off if the moments are false. The 4f electrons of Tb are held in the core, so every transition from or to them is missing.", "The lowest plasmon is taken as the first energy at which ε₁ rises through zero with an ε₂ under 2, or under 5 if that zero is sharp. The strongest peak of energy loss can lie far higher.", "The remaining notes are on the crystal's structure and ground state.", "Tb is calculated as trivalent, with its 4f electrons held in the core, so their moment and levels are left out. Its PAW file is pslibrary's, regenerated with an added f projector that was set by agreement with VASP."], "caution": "The crystal's structure or ground state is in some doubt; see the notes after the results.", "structure": {"cell": {"a": 4.175}, "sites": [["Tb", "1a", 0, 0, 0], ["Rh", "3c", 0, 0.5, 0.5], ["B", "1b", 0.5, 0.5, 0.5]], "relaxed_in": "r²SCAN", "starting_structure": "a measured one from the Crystallography Open Database"}, "values": {"unscreened_plasma_energy_of_free_electrons_eV": 3.69, "lowest_plasmon_eV": 7.76, "interband_onset_eV": null, "reflectance_percent": {"450 nm": 63, "550 nm": 53, "633 nm": 54, "650 nm": 54}, "permittivity_at_633_nm": {"ε1": 14, "ε2": 28}, "interband_ε2": {"0.5 eV": 18, "0.75 eV": 13, "1 eV": 11, "1.25 eV": 17, "1.5 eV": 16, "2 eV": 27, "3 eV": 14, "5 eV": 11}, "colour_CIELAB": {"L*": 79, "a*": 3, "b*": -7, "C*": 7}, "sunlight_absorbed_by_an_opaque_piece_percent": 48, "daylight_through_a_10_nm_film_percent": 16, "absorption_of_a_small_sphere_in_water_um2_per_um3": {"400 to 700 nm": 10, "700 to 1350 nm": 3.5}, "mean_interband_ε2_from_800_to_2500_nm": 14}, "ground_state": {"method": "r²SCAN", "program": "our DFT code", "energy_above_hull_meV_per_atom": 0, "magnetic_order_without_4f_moments": "ferromagnetic", "kind_of_order_is_decided_in_this_method": false}, "notes_on_the_results": {"notes": ["The mean ε₁ first rises through zero at 0.75 eV, but with an ε₂ of 16 that is too damped to count as a plasmon. The lowest zero that is sharp, or has little loss, is the plasmon at 7.76 eV.", "Up to 8 eV, the mean ε₂ of the transitions between bands has local peaks of 32 at 2.6 eV, 12 at 4.7 eV and 11 at 5.6 eV. It is already over 1 at 0.3 eV, the lowest energy that is looked at, so no onset is given. A clear window, in which it stays under 1 just above the plasmon, is looked for only where the plasmon lies under 5 eV.", "Between 0.5 and 5 eV, a small sphere of it in water absorbs with its most prominent peak at 3.84 eV, where its cross-section for each volume is 39 μm² per μm³ and ε is 0.15 + 9.0i. The sphere's plasmon needs ε₁ near −3.5 and a small ε₂.", "The remaining notes are on the crystal's structure and ground state.", "The magnetic order is undecided, since the lowest states are too close to rank with confidence. DFT often gives a metal weak moments, outside its 4f shells, that the real one lacks, so this one's may not be real."]}, "run_times": {"this_property": ["Our DFT code, r²SCAN single point with independent-particle optics (5 atoms, 1,372 k-points, 43 empty bands, spin-polarised): 4.2 min on 4 vCPUs (AMD EPYC)."]}}